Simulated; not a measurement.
{"formula": "AgMgScF6", "space_group": "P-31c", "property": "Bader charges", "method": {"name": "r²SCAN, with Bader's analysis of the density", "program": "our DFT code", "known_error": "In our tests on over 100 crystals, our DFT code's and VASP's mean charges of an element differed by 0.01 e in the median, and by about 0.3 e at most, in perchlorates, where our DFT code's match a calculation with all the electrons."}, "notes": ["A Bader charge is not an oxidation state: in a salt it's usually smaller, and in an alloy it also counts how the atoms share the space.", "Our own script averages the atoms' charges, and gives any maximum of the density on a bond between two like atoms of a non-metal or metalloid to those atoms.", "The remaining notes are on the crystal's structure and ground state.", "r²SCAN puts Cu's and Ag's filled d levels too high, so such a compound's gap is typically 1 to 2 eV too narrow, and can close."], "structure": {"cell": {"a": 5.403, "c": 9.994}, "sites": [["Ag", "2b", 0, 0, 0], ["Mg", "2c", "1/3", "2/3", 0.25], ["Sc", "2d", "2/3", "1/3", 0.25], ["F", "12i", 0.0044, 0.3758, 0.1436]], "relaxed_in": "r²SCAN", "starting_structure": "a calculated one from the Alexandria database"}, "values": {"mean_charges_e": {"Ag": 0.83, "Mg": 1.79, "Sc": 2.24, "F": -0.81}, "mean_basin_volumes_Å3": {"Ag": 20.4, "Mg": 4.5, "Sc": 8.2, "F": 15.5}}, "ground_state": {"method": "r²SCAN", "program": "our DFT code", "energy_above_hull_meV_per_atom": 52, "magnetic_order": "none"}, "run_times": {"this_property": ["Our DFT code, r²SCAN single point with Bader charges (18 atoms, 196 k-points): 20 s on 4 vCPUs (AMD EPYC)."]}}